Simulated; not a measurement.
{"reaction": "[Hf(H₃SiO₄)₂(OH)₂(H₂O)₂] ⇌ [Hf(H₃SiO₄)₂(OH)₃(H₂O)]⁻ + H⁺", "what": "Loss of a proton from Hf(IV) with 2 × silicate, at a net charge of 0", "ligand": {"name": "silicate", "as_a_neutral_molecule": "H₄SiO₄", "SMILES_without_its_movable_protons,_and_with_its_donors_numbered": "[O-:1][Si]([O-:2])([O-:3])[O-:4]"}, "about": "An equilibrium in water at 25 °C and infinite dilution, of the sort that decides what wet etches, cleans and polishes dissolve and keep in solution. A complex here has one central atom, and is given in its lowest form found, with whatever number of bound waters that has. Ions and ligands are crossed to fill series, so many of these species would really precipitate, polymerise or react further, or form too slowly to be seen, and none of that is considered.", "series": ["Loss of a proton from M(IV) with 2 × silicate, at a net charge of 0", "Loss of a proton from Hf(IV) with 2 × L, at a net charge of 0", "Loss of a proton from Hf(IV) with n × silicate, at a net charge of 0", "Loss of a proton from Hf(IV) with 2 × silicate, at a net charge of q"], "method": {"solvent": "There are two models of the water, both inside a continuum. The fuller one gives each solute 12 explicit outer waters, beyond any that are bound to its centre. The other has no outer waters. The continuum has no hydrogen bonds, and hydrates small or highly charged ions too weakly, so without outer waters a reaction that neutralises charge is often too favourable by many powers of ten.", "structures": "The learned potential OrbMol-v2, with a cheap continuum and corrections from DFT, searched the number of bound waters, the donors, the protons' places, the shape and the conformation. The lowest forms were then relaxed in B3LYP-D4 by PySCF, in C-PCM water with SMD's radii, with def2-SVP on H to F, def2-TZVP on heavier atoms (less the main groups' f functions), and diffuse functions on N, chalcogens and halogens. They were ranked by their free energy in ωB97M-V, the main method, less 8 kJ/mol for each bound water, which is our estimate of its gain from outer waters. The lowest was given outer waters, as were any close second and any likely form with one or two more bound waters, which may last only among outer ones. The lowest of those was then taken, by that method and the potential's vibrations, or by DFT's own where those were in doubt. It's used in every method. The model with no outer waters uses the form from which that cluster was begun, which needn't be its own lowest. Except under its clusters, a species is described below as it is with no outer waters.", "outer_waters": "The learned potential searched about 250 arrangements of the outer waters on that form, and B3LYP-D4 relaxed the whole of the likeliest cluster in which the solute keeps its protons and ligands. Its vibrations are from one-sided differences of DFT's forces, less the potential's estimate of their anharmonic error. A solute X has the chemical potential of X(H₂O)₁₂, less that of (H₂O)₁₂ at a twelfth of the liquid's concentration. One minimum so stands for the liquid's many arrangements. Bound waters may come off as it relaxes, which leaves more than 12 outer ones, and those further ones are subtracted at water's own chemical potential. The solute's conformation isn't searched again among the waters, so it may keep an inner hydrogen bond that they would really open. A free ligand, or an ion with only water's ligands, usually has the mean of two or three independent searches. Any CCSD(T) value with outer waters is ωB97M-V's, plus what CCSD(T) changes in the reaction without them, in which each proton is for this counted as H₃O⁺ less H₂O. There is none if a species has another form among the waters.", "free_energies": "All methods share the terms for nuclear motion: a rigid rotor with B3LYP-D4's unscaled harmonic vibrations, from differences of its forces, with Grimme's free-rotor entropy for modes under about 100 cm⁻¹. Small imaginary wavenumbers, which waters' nearly free turns often give, count as real. The terms include the spin's multiplicity and the symmetry number, which for a complex and its clusters is that of its donors on the nearest ideal polyhedron, halved if it's chiral and its ligand isn't. A linear complex has the whole molecule's, if that is larger. Other forms, conformers and orbital degeneracy aren't counted. Solutes are at 1 mol/L, and water is the pure liquid.", "stand_ins": "So it searched again, with a closed-shell element standing in for the centre, for the outer waters of [Hf(H₃SiO₄)₂(OH)₂(H₂O)₂], and for the forms and outer waters of [Hf(H₃SiO₄)₂(OH)₃(H₂O)]⁻. DFT relaxed both results with the real element, and the second was taken if it was clearly lower or a new form.", "energies": "Final energies are single points by PySCF, in the def2-TZVPD basis with density fitting, in SMD's continuum of water at 25 °C, with SMD18's radii for Br and I and at least 2 Å for each metal. Elements past Kr have def2's scalar-relativistic core potentials, and there is no other relativity, no spin–orbit coupling and no counterpoise correction. The second continuum is C-PCM, with 1.2 times the van der Waals radii (1.32 Å for H, and at least 2.4 Å for metals) and no surface tensions. The values in a vacuum are on the same structures. There most ions with two or more negative charges don't bind their last electrons, which only the basis holds in.", "water": "With outer waters, a water molecule's chemical potential is the step from (H₂O)₁₂ to (H₂O)₁₃, by the means of about 16 searches of each. Without them, it's that of one molecule in the continuum, at 55.34 mol/L.", "protons": "With outer waters, the proton's chemical potential is calculated, as the step from (H₂O)₁₂ to H⁺(H₂O)₁₂. Without them it isn't calculated: its hydration free energy is −1112.5 kJ/mol, which Tissandier and colleagues derived from measurements (as given by Kelly, Cramer and Truhlar, J. Phys. Chem. B 111, 408).", "properties": "Charges, spins and Wiberg's bond orders are of ωB97M-V's orbitals in SMD, in intrinsic atomic orbitals that are built on the free atoms' Hartree–Fock orbitals. The frontier levels are that calculation's too, where the lowest empty one is often a diffuse state, and the dipole is about the centre of mass.", "tests": "Of 464 species that were searched again with twice the starts, 13 came out over 14 kJ/mol lower with outer waters, which is 2.5 powers of ten in a constant, and 13 as much higher. The largest fall was 25 kJ/mol. Of 925 searches of outer waters on ions that had several, 1 ended over 25 kJ/mol above their middle one, or the lower of two. Such a stray is left out, but wouldn't be noticed in a complex with a ligand, which nearly always has only one. In 189 reactions with no outer waters, ωB97M-V/def2-QZVPPD was 2.9 kJ/mol from the main method on average (4.2% of their free energies' mean size). In 189 reactions with no outer waters, ωB97M-V by Psi4 was 0.9 kJ/mol from the main method on average (1.3% of their free energies' mean size).", "runs": "The runs below include those on rival forms, whose warnings needn't apply to the forms that are used."}, "results": [{"model": "with 12 outer waters", "equation": "[Hf(H₃SiO₄)₂(OH)₂(H₂O)₂] ⇌ [Hf(H₃SiO₄)₂(OH)₃(H₂O)]⁻ + H⁺", "known_error": "Against 183 pKa values of complexes and oxoacids that were measured, or follow from measured constants, ωB97M-V's values with 12 outer waters were 1.6 powers of ten off on average (26% of their mean size), with a mean error of −0.3. The other methods' average misses were: PBE0-D3(BJ) 2.2, r²SCAN-D4 2.6, CCSD(T) 2.1 (on 81). Between like-charged cases that differ only in the ion or the ligand, the 1548 changes were off by 55% of their measured mean size, and 90% of the 1221 of a power of ten or more had the right sign. Within one oxidation state, the 563 changes were off by 80% of their measured mean size, and 85% of the 362 of a power of ten or more had the right sign. The check of ωB97M-V, whose marks were 2 powers of ten, 50% and 85%, was missed. For the 50 with this case's charges, the mean error was −1.0, with a standard deviation of 2.2. For the 2 with this ligand, the mean error was +1.0. Too few have this ion to give an error for those.", "scatter": "Independent searches of one solute's outer waters scatter by about 6 kJ/mol, which here is a standard deviation of about 1.4 in the value.", "pKa": {"ωB97M-V": 5.1, "PBE0-D3(BJ)": 4.3, "r²SCAN-D4": 2.9}, "agreement": "The 3 methods agree in sign, and span 2.2, or 43% of ωB97M-V's value. They share the structures and the model of the water, whose errors aren't in that spread."}, {"model": "with no outer waters", "equation": "[Hf(H₃SiO₄)₂(OH)₂(H₂O)₂] ⇌ [Hf(H₃SiO₄)₂(OH)₃(H₂O)]⁻ + H⁺", "known_error": "Against 184 pKa values of complexes and oxoacids that were measured, or follow from measured constants, ωB97M-V's values with no outer waters were 3.7 powers of ten off on average (61% of their mean size), with a mean error of −1.6. The other methods' average misses were: PBE0-D3(BJ) 3.7, r²SCAN-D4 3.6, LC-ωPBE-D3(BJ) 3.8, CCSD(T) 4.3 (on 98). Between like-charged cases that differ only in the ion or the ligand, the 1583 changes were off by 91% of their measured mean size, and 87% of the 1256 of a power of ten or more had the right sign. Within one oxidation state, the 564 changes were off by 118% of their measured mean size, and 85% of the 363 of a power of ten or more had the right sign. The check of ωB97M-V, whose marks were 2 powers of ten, 50% and 85%, was missed. For the 51 with this case's charges, the mean error was −1.4, with a standard deviation of 3.9. For the 2 with this ligand, the mean error was +2.7. Too few have this ion to give an error for those.", "pKa": {"ωB97M-V": 5.3, "PBE0-D3(BJ)": 7.9, "r²SCAN-D4": 6.6, "LC-ωPBE-D3(BJ)": 8.2}, "agreement": "The 4 methods agree in sign, and span 2.9, or 55% of ωB97M-V's value. They share the structures and the model of the water, whose errors aren't in that spread.", "in_another_continuum": {"ωB97M-V in C-PCM": 4.6}}], "free_energy's_parts_kJ_per_mol": {"ωB97M-V energy in a vacuum": 1299.4, "ωB97M-V SMD solvation": -112.3, "the protons' cited hydration": -1112.5, "B3LYP-D4 nuclear motion, with spin and symmetry": -44.5, "total with no outer waters": 30.1, "ωB97M-V change to the model with outer waters": -0.8, "total with 12 outer waters": 29.3}, "species": [{"species": "[Hf(H₃SiO₄)₂(OH)₂(H₂O)₂]", "spin": "singlet", "coordination_number": 6, "shape": "octahedral", "opposite_each_other": ["H₂O and O of H₃SiO₄", "H₂O and OH", "O of H₃SiO₄ and OH"], "bonds_to_the_centre": [{"donor": "O of H₃SiO₄", "B3LYP-D4_lengths_Å": [2.033, 2.068], "ωB97M-V_bond_orders": [0.74, 0.63]}, {"donor": "OH", "B3LYP-D4_lengths_Å": [2.014, 2.038], "ωB97M-V_bond_orders": [0.83, 0.75]}, {"donor": "H₂O", "B3LYP-D4_lengths_Å": [2.297, 2.3], "ωB97M-V_bond_orders": [0.33, 0.33]}], "ωB97M-V_charges_e": {"Hf": 1.72, "H₃SiO₄, on average": -0.59, "H₂O, on average": 0.2, "OH, on average": -0.46}, "the_ligands'_movable_protons_are_on": {"O": 6}, "most_positive_proton": {"on": "O", "ωB97M-V_charge_e": 0.443, "B3LYP-D4_bond_length_Å": 0.971}, "ωB97M-V_levels_eV": {"highest filled": -10.806, "lowest empty": 0.412}, "ωB97M-V_dipole_D": 19.96, "ωB97M-V_SMD_solvation_energy_kJ_per_mol": -260.4, "B3LYP-D4_zero_point_energy_kJ_per_mol": 442.2, "symmetry_number": 0.5, "searched": {"relaxations by the learned potential": 308, "constitutions ranked by DFT": 32, "forms that DFT began to relax": 9}, "other_forms": [{"form": "[Hf(H₃SiO₄)₂(OH)₂(H₂O)₃]", "spin": "singlet", "shape": "pentagonal bipyramidal", "donors": {"O of H₃SiO₄": 2, "H₂O": 3, "OH": 2}, "the_ligands'_movable_protons_are_on": {"O": 6}, "free_energy_above_it_with_no_outer_waters_kJ_per_mol": {"ωB97M-V": 24.3, "PBE0-D3(BJ)": 28.7, "r²SCAN-D4": 22.0, "LC-ωPBE-D3(BJ)": 30.8}}, {"form": "[Hf(H₃SiO₄)₂(OH)₂(H₂O)]", "spin": "singlet", "shape": "trigonal bipyramidal", "donors": {"O of H₃SiO₄": 2, "OH": 2, "H₂O": 1}, "the_ligands'_movable_protons_are_on": {"O": 6}, "free_energy_above_it_with_no_outer_waters_kJ_per_mol": {"ωB97M-V": 23.9, "PBE0-D3(BJ)": 16.4, "r²SCAN-D4": 23.2, "LC-ωPBE-D3(BJ)": 20.5}}], "B3LYP-D4_harmonic_wavenumbers_cm⁻¹": "40 47 56 76 82 102 104 110 123 133 136 144 153 155 168 172 177 186 196 209 214 220 228 237 239 260 292 296 309 323 324 332 350 382 394 397 409 455 475 505 508 514 528 563 626 667 770 776 800 803 822 840 868 890 900 914 970 1012 1037 1080 1150 1556 1559 3303 3476 3499 3752 3754 3797 3812 3813 3830 3832 3836 3861", "B3LYP-D4_atoms_Å": "Hf 0.000 0.000 0.000; O 1.125 0.348 -1.657; Si 1.254 -0.369 -3.095; O 2.846 -0.513 -3.463; O 0.550 0.452 -4.324; O 0.509 -1.849 -2.985; O -1.792 0.096 -1.029; Si -2.562 -0.086 -2.418; O -4.188 0.102 -2.279; O -2.280 -1.538 -3.129; O -2.068 1.031 -3.545; O -0.542 2.216 0.288; O 1.346 0.421 1.439; O 0.310 -1.998 -0.261; O -1.440 -0.483 1.723; H 3.094 -0.896 -4.317; H -0.390 0.710 -4.186; H 0.461 -2.162 -2.043; H -4.633 -0.312 -1.525; H -1.333 -1.797 -3.182; H -2.083 1.966 -3.287; H -0.238 2.726 1.056; H -1.426 2.545 0.057; H 1.396 1.088 2.134; H -0.239 -2.675 0.158; H -1.231 -0.219 2.633; H -2.395 -0.356 1.603", "forms_compared_with_outer_waters": {"about": "Each is from its own search, and as DFT left it. Their free energies are by ωB97M-V and the learned potential's vibrations, and are unsure by about 10 kJ/mol. ", "forms": [{"form": "[Hf(H₃SiO₄)₂(OH)₂(H₂O)₂]", "spin": "singlet", "shape": "octahedral", "donors": {"O of H₃SiO₄": 2, "H₂O": 2, "OH": 2}, "the_ligands'_movable_protons_are_on": {"O": 6}, "free_energy_kJ_per_mol": 0}, {"form": "[Hf(H₃SiO₄)₂(OH)₂(H₂O)₃]", "spin": "singlet", "shape": "pentagonal bipyramidal", "donors": {"O of H₃SiO₄": 2, "H₂O": 3, "OH": 2}, "the_ligands'_movable_protons_are_on": {"O": 6}, "free_energy_kJ_per_mol": 5}]}, "its_clusters_with_outer_waters": [{"hydrogen_bonds_given_to_the_outer_waters": 8, "hydrogen_bonds_taken_from_them": 6, "ωB97M-V_charge_on_them_e": 0.26, "B3LYP-D4_bonds_to_the_centre_Å": {"O of H₃SiO₄": [2.033, 2.044], "OH": [2.029, 2.07], "H₂O": [2.248, 2.312]}, "ωB97M-V_chemical_potential_less_that_with_no_outer_waters_kJ_per_mol": -25.7}], "the_first_cluster's_B3LYP-D4_atoms_Å": "Hf 0.000 0.000 0.000; O 1.168 -0.169 -1.655; Si 1.119 -0.462 -3.242; O 2.634 -0.716 -3.809; O 0.490 0.777 -4.133; O 0.158 -1.759 -3.572; O -1.556 0.484 -1.234; Si -2.601 0.345 -2.432; O -4.123 0.667 -1.914; O -2.631 -1.180 -3.067; O -2.176 1.312 -3.703; O 0.327 2.286 0.101; O 1.519 0.078 1.405; O -0.348 -1.980 0.274; O -1.559 0.456 1.555; H 3.303 -0.080 -3.445; H -0.479 0.951 -4.059; H 0.234 -2.522 -2.933; H -4.140 1.098 -1.028; H -1.752 -1.496 -3.372; H -2.030 2.278 -3.521; H 0.629 2.590 0.972; H -0.464 2.862 -0.129; H 2.131 0.820 1.504; H -0.332 -2.414 1.160; H -1.388 0.607 2.526; H -2.348 0.985 1.279; O 3.873 5.067 -0.236; H 3.314 5.850 -0.108; H 4.182 4.842 0.656; O 1.084 3.461 -3.770; H 1.646 3.431 -2.959; H 0.969 2.509 -3.992; O 1.062 -0.987 3.773; H 1.321 -0.587 2.887; H 1.874 -1.053 4.297; O 2.573 2.993 -1.502; H 1.833 2.698 -0.931; H 3.013 3.732 -1.019; O -3.619 1.943 0.521; H -3.061 2.681 0.170; H -4.278 2.358 1.096; O -2.845 -2.824 -0.695; H -1.985 -2.524 -0.321; H -2.880 -2.371 -1.559; O -0.251 -3.170 2.774; H 0.222 -2.440 3.242; H -1.130 -3.202 3.181; O -0.985 0.763 4.144; H -0.231 0.122 4.180; H -1.666 0.393 4.726; O -1.802 3.743 -0.493; H -1.785 4.635 -0.113; H -1.749 3.866 -1.479; O 4.258 1.157 -2.678; H 4.749 1.674 -3.334; H 3.663 1.810 -2.232; O 0.387 -3.656 -1.696; H 0.126 -3.082 -0.923; H -0.318 -4.318 -1.764; O -1.496 3.862 -3.158; H -1.862 4.593 -3.679; H -0.522 3.810 -3.383"}, {"species": "[Hf(H₃SiO₄)₂(OH)₃(H₂O)]⁻", "spin": "singlet", "coordination_number": 6, "shape": "octahedral", "opposite_each_other": ["H₂O and O of H₃SiO₄", "O of H₃SiO₄ and OH", "OH and OH"], "bonds_to_the_centre": [{"donor": "O of H₃SiO₄", "B3LYP-D4_lengths_Å": [2.049, 2.088], "ωB97M-V_bond_orders": [0.7, 0.61]}, {"donor": "OH", "B3LYP-D4_lengths_Å": [2.05, 2.102, 2.104], "ωB97M-V_bond_orders": [0.76, 0.63, 0.64]}, {"donor": "H₂O", "B3LYP-D4_lengths_Å": [2.318], "ωB97M-V_bond_orders": [0.31]}], "ωB97M-V_charges_e": {"Hf": 1.68, "H₃SiO₄, on average": -0.67, "OH, on average": -0.51, "H₂O": 0.19}, "the_ligands'_movable_protons_are_on": {"O": 6}, "most_positive_proton": {"on": "O", "ωB97M-V_charge_e": 0.439, "B3LYP-D4_bond_length_Å": 0.971}, "ωB97M-V_levels_eV": {"highest filled": -10.425, "lowest empty": 0.547}, "ωB97M-V_dipole_D": 8.0, "ωB97M-V_SMD_solvation_energy_kJ_per_mol": -372.7, "B3LYP-D4_zero_point_energy_kJ_per_mol": 410.6, "symmetry_number": 1, "searched": {"relaxations by the learned potential": 616, "constitutions ranked by DFT": 62, "forms that DFT began to relax": 18}, "other_forms": [{"form": "[Hf(H₃SiO₄)₂(OH)₃]⁻", "spin": "singlet", "shape": "trigonal bipyramidal", "donors": {"O of H₃SiO₄": 2, "OH": 3}, "the_ligands'_movable_protons_are_on": {"O": 6}, "free_energy_above_it_with_no_outer_waters_kJ_per_mol": {"ωB97M-V": 19.4, "PBE0-D3(BJ)": 13.5, "r²SCAN-D4": 19.6, "LC-ωPBE-D3(BJ)": 16.1}}], "B3LYP-D4_harmonic_wavenumbers_cm⁻¹": "34 46 54 66 86 97 110 118 131 139 153 158 163 179 182 200 202 208 211 231 236 253 258 269 284 292 310 330 341 350 372 399 402 407 413 424 459 471 490 496 531 536 540 632 752 773 779 788 814 819 852 867 885 914 925 970 1000 1081 1202 1212 1562 3096 3125 3446 3748 3802 3812 3818 3824 3838 3840 3848", "B3LYP-D4_atoms_Å": "Hf 0.000 0.000 0.000; O -0.955 -1.066 -1.467; Si -2.432 -1.655 -1.679; O -2.502 -3.051 -2.549; O -3.296 -0.490 -2.490; O -3.117 -2.023 -0.239; O -1.259 1.655 -0.197; Si -1.635 2.719 -1.341; O -0.326 2.963 -2.309; O -2.015 4.225 -0.777; O -2.950 2.232 -2.205; O 1.245 1.087 -1.302; O 1.569 -1.247 0.436; O 0.752 1.241 1.808; O -1.292 -0.949 1.360; H -4.210 -0.692 -2.742; H 2.078 0.727 -1.635; H -1.459 -0.626 2.255; H 0.401 2.317 -2.070; H -2.560 -1.666 0.515; H 1.141 0.763 2.558; H 2.494 -1.070 0.224; H -3.070 1.261 -2.318; H -2.886 4.335 -0.368; H 0.135 1.887 2.188; H -2.310 -3.002 -3.497", "its_clusters_with_outer_waters": [{"hydrogen_bonds_given_to_the_outer_waters": 5, "hydrogen_bonds_taken_from_them": 8, "ωB97M-V_charge_on_them_e": -0.09, "B3LYP-D4_bonds_to_the_centre_Å": {"O of H₃SiO₄": [2.041, 2.101], "OH": [2.081, 2.099, 2.12], "H₂O": [2.259]}, "ωB97M-V_chemical_potential_less_that_with_no_outer_waters_kJ_per_mol": -33.6}], "the_first_cluster's_B3LYP-D4_atoms_Å": "Hf 0.000 0.000 0.000; O -0.369 -1.265 -1.560; Si -1.607 -2.192 -2.025; O -1.107 -3.486 -2.895; O -2.627 -1.353 -3.007; O -2.420 -2.687 -0.672; O -1.517 1.267 -0.713; Si -1.758 2.179 -2.021; O -0.308 2.703 -2.600; O -2.625 3.539 -1.696; O -2.576 1.346 -3.181; O 1.270 1.425 -0.923; O 1.727 -0.968 0.697; O 0.038 1.253 1.879; O -1.216 -1.244 1.143; H -3.618 -1.381 -2.858; H 2.210 1.238 -1.047; H -1.569 -1.021 2.013; H 0.444 2.270 -2.093; H -2.034 -2.242 0.146; H 0.505 0.782 2.614; H 2.595 -0.709 0.356; H -2.509 0.356 -3.147; H -3.566 3.403 -1.418; H -0.802 1.651 2.235; H -0.351 -3.997 -2.503; O -5.255 -1.203 -2.608; H -5.388 -0.245 -2.811; H -5.256 -1.256 -1.622; O -2.252 2.465 2.576; H -2.354 2.814 3.474; H -2.071 3.253 1.990; O -4.854 -1.484 0.107; H -4.511 -0.619 0.426; H -4.046 -1.983 -0.144; O 1.649 -0.368 3.351; H 1.769 -0.716 2.428; H 1.198 -1.078 3.833; O -1.589 4.423 0.855; H -2.003 4.209 -0.006; H -0.627 4.245 0.705; O 0.566 5.283 -2.209; H -0.188 5.878 -2.079; H 0.164 4.414 -2.446; O 1.074 3.959 0.251; H 1.026 4.517 -0.555; H 1.162 3.041 -0.103; O 1.411 -3.644 0.665; H 1.562 -2.658 0.675; H 2.174 -4.024 1.124; O -5.104 2.858 -0.768; H -4.748 2.206 -0.109; H -5.640 3.491 -0.267; O 0.958 -4.805 -1.750; H 1.764 -4.706 -2.279; H 1.163 -4.363 -0.884; O -3.801 1.025 0.751; H -3.482 1.444 1.578; H -2.981 1.022 0.192; O -5.359 1.511 -3.208; H -5.474 1.996 -2.363; H -4.383 1.519 -3.327"}], "run_times": ["a search by a learned potential (OrbMol-v2, with a cheap continuum), with single points and forces by B3LYP-D4 in C-PCM water in PySCF, 2 runs (32 to 33 atoms): 1,024 to 1,129 s each on 16 vCPUs (AMD EPYC).", "relaxation of the likeliest forms by B3LYP-D4 in C-PCM water, in PySCF, 3 runs (29 to 30 atoms): 1,063 to 1,317 s each on 16 vCPUs (AMD EPYC).", "a search by a learned potential (OrbMol-v2, with a cheap continuum), with single points by B3LYP-D4 in C-PCM water in PySCF (3 atoms): 18 s on 8 vCPUs (AMD EPYC).", "relaxation of the likeliest forms by B3LYP-D4 in C-PCM water, in PySCF (3 atoms): 17 s on 4 vCPUs (AMD EPYC).", "vibrations by B3LYP-D4 in C-PCM water, in PySCF (3 atoms): 5 s on 4 vCPUs (AMD EPYC).", "def2-TZVPD single points in PySCF, in four functionals in SMD water, and in ωB97M-V also in C-PCM and a vacuum (3 atoms): 11 s on 4 vCPUs (AMD EPYC).", "def2-TZVPD single points in PySCF, in four functionals in SMD water, and in ωB97M-V also in C-PCM and a vacuum, 10 runs (23 to 30 atoms): 525 to 1,375 s each on 8 vCPUs (AMD EPYC, Intel Xeon).", "vibrations by B3LYP-D4 in C-PCM water, in PySCF, 4 runs (23 to 27 atoms): 895 to 2,226 s each on 16 vCPUs (AMD EPYC).", "vibrations by B3LYP-D4 in C-PCM water, in PySCF (30 atoms): 1,389 s on 32 vCPUs (AMD EPYC).", "a search for forms with more bound waters by a learned potential (OrbMol-v2, with a cheap continuum), with single points by B3LYP-D4 in C-PCM water in PySCF, 2 runs (32 to 33 atoms): 173 to 229 s each on 8 vCPUs (AMD EPYC, Intel Xeon).", "a search of outer waters by a learned potential (OrbMol-v2, with a cheap continuum), 3 runs (62 to 66 atoms): 1,393 to 1,660 s each on 32 vCPUs (AMD EPYC).", "relaxation with outer waters by B3LYP-D4 in C-PCM water, in PySCF, 6 runs (62 to 66 atoms): 734 to 2,682 s each on 32 vCPUs (AMD EPYC).", "a search of outer waters by a learned potential (OrbMol-v2, with a cheap continuum), with a closed-shell stand-in for the centre, 3 runs (62 to 66 atoms): 1,375 to 2,043 s each on 32 vCPUs (AMD EPYC, Intel Xeon).", "def2-TZVPD single points in PySCF, in three functionals in SMD water, 2 runs (62 to 63 atoms): 1,219 to 1,624 s each on 32 vCPUs (AMD EPYC).", "def2-TZVPD single points in PySCF, in three functionals in SMD water (66 atoms): 1,058 s on 60 vCPUs (Intel Xeon).", "vibrations with outer waters by B3LYP-D4 in C-PCM water, in PySCF, 8 runs (62 to 63 atoms): 3,160 to 8,315 s each on 32 vCPUs (AMD EPYC, Intel Xeon).", "a search by a learned potential (OrbMol-v2, with a cheap continuum and a closed-shell stand-in for the centre), with single points and forces by B3LYP-D4 in C-PCM water in PySCF (32 atoms): 1,061 s on 16 vCPUs (AMD EPYC)."]}